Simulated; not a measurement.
{"formula": "YSF", "space_group": "P4/nmm", "property": "self-trapping of a carrier as a small polaron", "of": {"carrier": "electron"}, "method": {"name": "r²SCAN supercell at one k-point, searched from several distortions in PBEsol, with the carrier's self-interaction avoided by taking its energy from an orbital of the distorted, neutral cell and its forces from a run with a twentieth of it", "program": "VASP 6.6.1, with our DFT code for the permittivities", "known_error": "In 34 cases in oxides and halides, of which only three were free holes, it agreed with measurement on whether a carrier traps itself."}, "notes": ["A starting distortion around a single atom was calculated for Y, and for no other element.", "The remaining notes are on the crystal's structure and ground state.", "The gap in r²SCAN is typically 20 to 30% too narrow, by our tests."], "caution": "The crystal's structure or ground state is in some doubt; see the notes after the results.", "values": {"trapping_energy_eV": 0.0}, "structure": {"origin_choice": 2, "cell": {"a": 3.777, "c": 6.822}, "sites": [["Y", "2c", 0.25, 0.25, 0.227], ["S", "2c", 0.25, 0.25, 0.6457], ["F", "2a", 0.75, 0.25, 0]], "relaxed_in": "r²SCAN", "starting_structure": "a calculated one from the Materials Project"}, "ground_state": {"method": "r²SCAN", "program": "our DFT code", "energy_above_hull_meV_per_atom": 0, "magnetic_order": "none"}, "notes_on_the_results": {"notes": ["The supercell has 48 atoms, and its images lie 10.2 Å apart. In that cell, at one mean-value k-point, away from Γ, VASP relaxed two starting distortions with PBEsol, in which none bound the electron, and then the likeliest of them with r²SCAN. In r²SCAN, at that k-point, the undistorted cell's lowest empty orbital is 92% on Y, counting only what lies within spheres about the atoms, which would miss much of it if it is s-like.", "No self-trapped electron was found. From the likeliest starting structure it spread too far to count as localised in both functionals, even when the forces that it exerts on the atoms were artificially increased. So the trapping energy is given as 0. A large polaron, wider than the cell, isn't ruled out.", "The remaining notes are on the crystal's structure and ground state.", "Only estimates put some other structures of this formula higher, so one may still be lower. They rest partly on a stored DFT result in our DFT code's r²SCAN, and partly on a structure that a learned potential relaxed, and DFT didn't."]}, "run_times": {"this_property": ["Our DFT code, r²SCAN single point (6 atoms, 100 k-points): 4 s on 4 vCPUs (AMD EPYC).", "Our DFT code, r²SCAN DFPT Γ-point phonons, permittivity and Born charges with their ground state (6 atoms, 150 k-points, further k-points of its own for the field's response): 30 s on 4 vCPUs (AMD EPYC)."]}}